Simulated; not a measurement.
{"formula": "C21H16O", "space_group": "P-1", "property": "spin–orbit splittings at the band edges", "method": {"name": "r²SCAN with spin–orbit coupling", "program": "dft", "known_error": "In our tests on 11 semiconductors with no atom heavier than tellurium, r²SCAN's split-off energies were typically 5% under the measured ones (in Carrier and Wei, arXiv:cond-mat/0403409), while its gaps are usually too narrow, and its spin splittings have had only one test against measurement (Sakano et al., arXiv:1205.3005)."}, "notes": ["The bands, and so the gap, were made self-consistent with spin–orbit coupling, with no atom moved.", "The crystal has an inversion, which with time reversal keeps every level twofold, so no band's spins are split.", "Coordinates of k are in the reciprocal axes of the conventional cell.", "The remaining notes are on the crystal's structure and ground state.", "In a crystal of molecules, the gap in r²SCAN+rVV10 was typically 35 to 45% narrower than by G₀W₀ in our tests."], "values": {"r²SCAN_gap_without_the_coupling_eV": 2.81, "r²SCAN_gap_with_the_coupling_eV": 2.82, "valence_top_at": "near k = (0.08, 0.33, 0.17)", "conduction_bottom_at": "zone-boundary point k = (0.5, −0.5, 0.5)", "valence_spin_splitting_meV": 0, "valence_spin_splitting_coefficient_α_eV_Å": 0, "conduction_spin_splitting_meV": 0, "conduction_spin_splitting_coefficient_α_eV_Å": 0}, "structure": {"cell": {"a": 5.925, "b": 7.236, "c": 16.762, "alpha": 96.19, "beta": 94.18, "gamma": 96.94}, "sites": [["C", "2i", -0.0083, 0.2424, 0.0405], ["C", "2i", 0.0225, 0.3252, 0.8079], ["C", "2i", 0.0322, 0.8239, 0.3533], ["C", "2i", 0.0558, 0.2074, 0.1819], ["C", "2i", 0.0821, 0.8322, 0.8902], ["C", "2i", 0.1675, 0.2901, 0.677], ["C", "2i", 0.1773, 0.788, 0.223], ["C", "2i", 0.196, 0.3682, 0.7579], ["C", "2i", 0.2066, 0.8619, 0.3037], ["C", "2i", 0.1984, 0.3573, 0.0415], ["C", "2i", 0.2628, 0.3236, 0.1847], ["C", "2i", 0.2757, 0.371, 0.378], ["C", "2i", 0.2844, 0.3145, 0.4548], ["C", "2i", 0.3067, 0.955, 0.8938], ["C", "2i", 0.3284, 0.3954, 0.1146], ["C", "2i", 0.3516, 0.7904, 0.5647], ["C", "2i", 0.3584, 0.7322, 0.6409], ["C", "2i", 0.4026, 0.4903, 0.7891], ["C", "2i", 0.4413, 0.3972, 0.2466], ["C", "2i", 0.4543, 0.3482, 0.3292], ["C", "2i", 0.4698, 0.2324, 0.4835], ["H", "2i", 0.0024, 0.1483, 0.2353], ["H", "2i", 0.0427, 0.386, 0.8703], ["H", "2i", 0.0523, 0.885, 0.4158], ["H", "2i", 0.1173, 0.7907, 0.0154], ["H", "2i", 0.1322, 0.4369, 0.356], ["H", "2i", 0.1474, 0.338, 0.4927], ["H", "2i", 0.2073, 0.8562, 0.5434], ["H", "2i", 0.2541, 0.4159, 0.9883], ["H", "2i", 0.221, 0.7526, 0.6788], ["H", "2i", 0.3035, 0.3195, 0.6386], ["H", "2i", 0.3114, 0.8181, 0.1838], ["H", "2i", 0.2926, 0.0989, 0.9186], ["H", "2i", 0.3653, -0.0405, 0.8337], ["H", "2i", 0.3623, 0.9509, 0.3276], ["H", "2i", 0.4382, 0.9044, 0.9317], ["H", "2i", 0.4776, 0.1872, 0.5431], ["O", "2i", 0.4674, 0.4916, 0.87]], "relaxed_in": "r²SCAN+rVV10", "starting_structure": "a measured one from the Crystallography Open Database"}, "ground_state": {"method": "r²SCAN+rVV10", "program": "dft", "energy_above_hull_meV_per_atom": 170, "magnetic_order": "none"}, "notes_on_the_results": {"notes": ["Without the coupling, neither edge is a threefold level that lies clear of the other bands, so no split-off energy is given.", "The remaining notes are on the crystal's structure and ground state.", "Its volume ends 8% smaller than in the measured structure from which it began. The calculation leaves out thermal and zero-point expansion."]}, "run_times": {"this_property": ["r²SCAN single point, 2 runs (76 atoms): 14 s (60 k-points) and 31 s (16 k-points) on 16 vCPUs.", "r²SCAN single point with band energies, 3 runs (76 atoms, 16 k-points): from 15 s (bands at 30 k-points) to 82 s (bands at 75 k-points) on 16 vCPUs, summing to 1.9 min.", "r²SCAN+SOC single point with band energies (76 atoms, 16 k-points, with a search for the band edges over many further k-points): 30 s on 16 vCPUs (Intel Xeon).", "Together these used 50 vCPU-minutes."]}}